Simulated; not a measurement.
{"formula": "Ga2(HPO3)3", "space_group": "P6_3/m", "property": "infrared spectrum", "method": {"name": "r²SCAN, from the harmonic vibrations at Γ and the Born charges", "program": "dft", "known_error": "In our tests of r²SCAN on 200 measured infrared and Raman lines of 41 crystals, half of the frequencies were within 1.6% and nine in ten within 7%, soft ones worst, but no intensity was compared with a measurement."}, "notes": ["By symmetry, the optical modes are 10Ag + 7E1g + 10E2g, seen in Raman spectra alone; 6Au + 9E1u, seen in infrared spectra alone; and 7Bg + 10Bu + 7E2u, seen in neither.", "Only a few kinds of bond are examined in naming a mode's motion, so it may also stretch others.", "The lines are at their harmonic, transverse frequencies. Stability away from Γ wasn't calculated. Intensities are areas, averaged over directions and for a mole of the formula as it's written. A relative one has the largest as 100, and is null where symmetry forbids the line. Brackets give the direction of the field that is absorbed. Only the main shares of the kinetic energy are given.", "Harmonic stretches of bonds to H lie several per cent above the real ones.", "The remaining notes are on the crystal's structure and ground state.", "The gap in r²SCAN is typically 20 to 30% too narrow, by our tests."], "caution": "Some of these results are doubtful; see the notes after them.", "values": {"infrared_active_lines": 15, "strongest_line_cm-1": 1182, "its_intensity_km_per_mol": 2348, "total_intensity_km_per_mol": 10321, "highest_polar_longitudinal_frequency_cm-1": 2537, "lines": [{"frequency_cm-1": 79, "symmetry": "Bg", "relative_intensity": null, "raman_active": false, "kinetic_energy": "O 63%, Ga 30%", "motion": "turns HPO₃ groups"}, {"frequency_cm-1": 93, "symmetry": "E2u", "relative_intensity": null, "raman_active": false, "kinetic_energy": "Ga 52%, O 40%"}, {"frequency_cm-1": 101, "symmetry": "E1g", "relative_intensity": null, "raman_active": true, "kinetic_energy": "Ga 50%, O 48%"}, {"frequency_cm-1": 127, "symmetry": "E2u", "relative_intensity": null, "raman_active": false, "kinetic_energy": "O 62%, P 22%, Ga 16%", "motion": "shifts HPO₃ groups"}, {"frequency_cm-1": 130, "symmetry": "E2g", "relative_intensity": null, "raman_active": true, "kinetic_energy": "Ga 50%, O 34%"}, {"frequency_cm-1": 136, "symmetry": "Bu", "relative_intensity": null, "raman_active": false, "kinetic_energy": "O 64%, P 33%", "motion": "shifts HPO₃ groups"}, {"frequency_cm-1": 144, "symmetry": "E1g", "relative_intensity": null, "raman_active": true, "kinetic_energy": "O 55%, P 24%, Ga 21%"}, {"frequency_cm-1": 170, "symmetry": "Ag", "relative_intensity": null, "raman_active": true, "kinetic_energy": "O 74%, P 22%"}, {"frequency_cm-1": 194, "symmetry": "E2g", "relative_intensity": null, "raman_active": true, "kinetic_energy": "O 59%, P 34%", "motion": "shifts HPO₃ groups"}, {"frequency_cm-1": 196, "symmetry": "Bg", "relative_intensity": null, "raman_active": false, "kinetic_energy": "Ga 60%, O 40%"}, {"frequency_cm-1": 207, "symmetry": "Ag", "relative_intensity": null, "raman_active": true, "kinetic_energy": "O 63%, P 24%", "motion": "shifts HPO₃ groups"}, {"frequency_cm-1": 208, "symmetry": "Au (∥ c)", "relative_intensity": 17, "raman_active": false, "kinetic_energy": "O 61%, Ga 36%"}, {"frequency_cm-1": 222, "symmetry": "E1g", "relative_intensity": null, "raman_active": true, "kinetic_energy": "O 91%", "motion": "turns HPO₃ groups"}, {"frequency_cm-1": 228, "symmetry": "E1u (⊥ c)", "relative_intensity": 25, "raman_active": false, "kinetic_energy": "O 55%, Ga 23%, P 21%", "motion": "shifts HPO₃ groups"}, {"frequency_cm-1": 228, "symmetry": "Ag", "relative_intensity": null, "raman_active": true, "kinetic_energy": "Ga 59%, O 32%"}, {"frequency_cm-1": 241, "symmetry": "Bu", "relative_intensity": null, "raman_active": false, "kinetic_energy": "O 77%, Ga 19%", "motion": "turns HPO₃ groups"}, {"frequency_cm-1": 249, "symmetry": "Au (∥ c)", "relative_intensity": 6, "raman_active": false, "kinetic_energy": "O 84%", "motion": "turns HPO₃ groups"}, {"frequency_cm-1": 259, "symmetry": "Bg", "relative_intensity": null, "raman_active": false, "kinetic_energy": "O 75%, P 25%", "motion": "shifts HPO₃ groups"}, {"frequency_cm-1": 268, "symmetry": "E2u", "relative_intensity": null, "raman_active": false, "kinetic_energy": "O 87%", "motion": "turns HPO₃ groups"}, {"frequency_cm-1": 275, "symmetry": "E2g", "relative_intensity": null, "raman_active": true, "kinetic_energy": "O 75%, P 22%", "motion": "shifts HPO₃ groups"}, {"frequency_cm-1": 280, "symmetry": "Bu", "relative_intensity": null, "raman_active": false, "kinetic_energy": "Ga 44%, O 33%, P 23%"}, {"frequency_cm-1": 284, "symmetry": "E1u (⊥ c)", "relative_intensity": 6, "raman_active": false, "kinetic_energy": "O 77%, P 16%", "motion": "turns HPO₃ groups"}, {"frequency_cm-1": 356, "symmetry": "E1u (⊥ c)", "relative_intensity": 20, "raman_active": false, "kinetic_energy": "O 49%, Ga 29%, P 20%"}, {"frequency_cm-1": 377, "symmetry": "Ag", "relative_intensity": null, "raman_active": true, "kinetic_energy": "O 43%, P 32%, Ga 21%"}, {"frequency_cm-1": 379, "symmetry": "E2u", "relative_intensity": null, "raman_active": false, "kinetic_energy": "O 66%, Ga 23%", "motion": "turns HPO₃ groups"}, {"frequency_cm-1": 379, "symmetry": "E2g", "relative_intensity": null, "raman_active": true, "kinetic_energy": "O 45%, Ga 38%"}, {"frequency_cm-1": 386, "symmetry": "Bu", "relative_intensity": null, "raman_active": false, "kinetic_energy": "O 39%, Ga 34%, P 25%"}, {"frequency_cm-1": 390, "symmetry": "E1g", "relative_intensity": null, "raman_active": true, "kinetic_energy": "O 53%, Ga 27%", "motion": "stretches Ga–O"}, {"frequency_cm-1": 394, "symmetry": "Au (∥ c)", "relative_intensity": 5, "raman_active": false, "kinetic_energy": "O 70%", "motion": "turns HPO₃ groups"}, {"frequency_cm-1": 428, "symmetry": "Bg", "relative_intensity": null, "raman_active": false, "kinetic_energy": "O 66%, P 22%", "motion": "turns HPO₃ groups"}, {"frequency_cm-1": 448, "symmetry": "E1u (⊥ c)", "relative_intensity": 0, "raman_active": false, "kinetic_energy": "O 64%, P 26%", "motion": "bends HPO₃ groups"}, {"frequency_cm-1": 454, "symmetry": "E2g", "relative_intensity": null, "raman_active": true, "kinetic_energy": "O 75%, P 19%", "motion": "bends HPO₃ groups"}, {"frequency_cm-1": 473, "symmetry": "Bu", "relative_intensity": null, "raman_active": false, "kinetic_energy": "O 70%, P 28%", "motion": "bends HPO₃ groups"}, {"frequency_cm-1": 477, "symmetry": "Ag", "relative_intensity": null, "raman_active": true, "kinetic_energy": "O 68%, P 24%", "motion": "bends HPO₃ groups"}, {"frequency_cm-1": 516, "symmetry": "E2u", "relative_intensity": null, "raman_active": false, "kinetic_energy": "O 78%", "motion": "bends HPO₃ groups"}, {"frequency_cm-1": 533, "symmetry": "E1g", "relative_intensity": null, "raman_active": true, "kinetic_energy": "O 87%", "motion": "bends HPO₃ groups"}, {"frequency_cm-1": 536, "symmetry": "Au (∥ c)", "relative_intensity": 20, "raman_active": false, "kinetic_energy": "O 79%, P 18%", "motion": "bends HPO₃ groups"}, {"frequency_cm-1": 537, "symmetry": "Bg", "relative_intensity": null, "raman_active": false, "kinetic_energy": "O 89%", "motion": "bends HPO₃ groups"}, {"frequency_cm-1": 553, "symmetry": "E1u (⊥ c)", "relative_intensity": 29, "raman_active": false, "kinetic_energy": "O 64%, P 34%", "motion": "bends HPO₃ groups"}, {"frequency_cm-1": 558, "symmetry": "E2g", "relative_intensity": null, "raman_active": true, "kinetic_energy": "O 59%, P 37%", "motion": "bends HPO₃ groups"}, {"frequency_cm-1": 570, "symmetry": "Bu", "relative_intensity": null, "raman_active": false, "kinetic_energy": "O 55%, P 42%", "motion": "bends HPO₃ groups"}, {"frequency_cm-1": 583, "symmetry": "Ag", "relative_intensity": null, "raman_active": true, "kinetic_energy": "O 61%, P 37%", "motion": "bends HPO₃ groups"}, {"frequency_cm-1": 953, "symmetry": "E2g", "relative_intensity": null, "raman_active": true, "kinetic_energy": "O 64%, P 34%", "motion": "stretches P–O"}, {"frequency_cm-1": 970, "symmetry": "E1u (⊥ c)", "relative_intensity": 78, "raman_active": false, "kinetic_energy": "O 73%, P 26%", "motion": "stretches P–O"}, {"frequency_cm-1": 1016, "symmetry": "E1g", "relative_intensity": null, "raman_active": true, "kinetic_energy": "H 82%", "motion": "bends HPO₃ groups"}, {"frequency_cm-1": 1016, "symmetry": "E2g", "relative_intensity": null, "raman_active": true, "kinetic_energy": "H 84%", "motion": "bends HPO₃ groups"}, {"frequency_cm-1": 1017, "symmetry": "Ag", "relative_intensity": null, "raman_active": true, "kinetic_energy": "H 87%", "motion": "bends HPO₃ groups"}, {"frequency_cm-1": 1017, "symmetry": "E1u (⊥ c)", "relative_intensity": 22, "raman_active": false, "kinetic_energy": "H 86%", "motion": "bends HPO₃ groups"}, {"frequency_cm-1": 1020, "symmetry": "E2u", "relative_intensity": null, "raman_active": false, "kinetic_energy": "H 84%", "motion": "bends HPO₃ groups"}, {"frequency_cm-1": 1022, "symmetry": "Bu", "relative_intensity": null, "raman_active": false, "kinetic_energy": "H 75%, O 24%", "motion": "bends HPO₃ groups"}, {"frequency_cm-1": 1027, "symmetry": "Au (∥ c)", "relative_intensity": 16, "raman_active": false, "kinetic_energy": "H 90%", "motion": "bends HPO₃ groups"}, {"frequency_cm-1": 1037, "symmetry": "Bg", "relative_intensity": null, "raman_active": false, "kinetic_energy": "H 89%", "motion": "bends HPO₃ groups"}, {"frequency_cm-1": 1049, "symmetry": "Bu", "relative_intensity": null, "raman_active": false, "kinetic_energy": "O 71%, H 16%", "motion": "stretches P–O"}, {"frequency_cm-1": 1056, "symmetry": "Ag", "relative_intensity": null, "raman_active": true, "kinetic_energy": "O 74%, P 25%", "motion": "stretches P–O"}, {"frequency_cm-1": 1088, "symmetry": "E2g", "relative_intensity": null, "raman_active": true, "kinetic_energy": "O 77%, P 17%", "motion": "stretches P–O"}, {"frequency_cm-1": 1093, "symmetry": "E1u (⊥ c)", "relative_intensity": 82, "raman_active": false, "kinetic_energy": "O 75%, P 19%", "motion": "stretches P–O"}, {"frequency_cm-1": 1104, "symmetry": "Ag", "relative_intensity": null, "raman_active": true, "kinetic_energy": "O 80%, P 15%", "motion": "stretches P–O"}, {"frequency_cm-1": 1135, "symmetry": "E1g", "relative_intensity": null, "raman_active": true, "kinetic_energy": "O 62%, P 31%", "motion": "stretches P–O antisymmetrically"}, {"frequency_cm-1": 1140, "symmetry": "E2u", "relative_intensity": null, "raman_active": false, "kinetic_energy": "O 62%, P 33%", "motion": "stretches P–O antisymmetrically"}, {"frequency_cm-1": 1182, "symmetry": "Au (∥ c)", "relative_intensity": 100, "raman_active": false, "kinetic_energy": "O 65%, P 34%", "motion": "stretches P–O antisymmetrically"}, {"frequency_cm-1": 1205, "symmetry": "Bu", "relative_intensity": null, "raman_active": false, "kinetic_energy": "O 67%, P 32%", "motion": "stretches P–O antisymmetrically"}, {"frequency_cm-1": 1220, "symmetry": "Bg", "relative_intensity": null, "raman_active": false, "kinetic_energy": "O 60%, P 40%", "motion": "stretches P–O antisymmetrically"}, {"frequency_cm-1": 2533, "symmetry": "E1u (⊥ c)", "relative_intensity": 14, "raman_active": false, "kinetic_energy": "H 97%", "motion": "stretches P–H"}, {"frequency_cm-1": 2534, "symmetry": "E2g", "relative_intensity": null, "raman_active": true, "kinetic_energy": "H 97%", "motion": "stretches P–H"}, {"frequency_cm-1": 2538, "symmetry": "Bu", "relative_intensity": null, "raman_active": false, "kinetic_energy": "H 97%", "motion": "stretches P–H"}, {"frequency_cm-1": 2540, "symmetry": "Ag", "relative_intensity": null, "raman_active": true, "kinetic_energy": "H 97%", "motion": "stretches P–H"}]}, "structure": {"cell": {"a": 7.942, "c": 7.253}, "sites": [["Ga", "4f", "1/3", "2/3", 0.0504], ["H", "6h", 0.0262, 0.1829, 0.25], ["P", "6h", 0.3568, 0.0475, 0.25], ["O", "6h", 0.1297, 0.5188, 0.25], ["O", "12i", 0.1642, 0.7317, 0.5739]], "relaxed_in": "r²SCAN", "starting_structure": "a measured one from the Crystallography Open Database"}, "ground_state": {"method": "r²SCAN", "program": "dft", "energy_above_hull_meV_per_atom": 0, "magnetic_order": "none"}, "notes_on_the_results": {"notes": ["The second strongest line, at 1093 cm⁻¹, is 82% as strong as the strongest, so a small error could make them change places.", "The Born charges, as means over directions and each element's atoms, are 3.41 for Ga, −0.24 for H, 3.09 for P and −1.71 for O. A line's dipole needn't follow from the mean Born charges, since their principal values run from 2.02 to 3.84 for P and from −2.97 to −0.98 for O."]}, "run_times": {"this_property": ["r²SCAN DFPT Γ-point phonons, permittivity and Born charges with their ground state (34 atoms, 36 k-points, further k-points of its own for the field's response): 75 s on 16 vCPUs (Intel Xeon)."]}}